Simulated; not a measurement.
{"property": "migration barrier of a dopant or an impurity", "host": "TiN", "host_structure": "rock-salt", "guest": "Nb", "defect": "Nb on a site of Ti, paired with a vacancy of Ti", "definition": "The highest point of the lowest path that was found on which the guest can travel without end in at least one direction, counted from the defect's lowest form (a form is a relaxed local minimum). As for diffusion in equilibrium, the path needn't pass through that form, though a guest that starts there has to get out of it first. Only paths on which the vacancy stays within 4.3 Å of the guest's site count, so the path has any way that the vacancy needs round the guest as well as their exchange. At most one host atom may be on a site of another element, and it has to stay near the guest. It leaves out the energy to form the vacancy.", "method": "Plane-wave PAW DFT in our DFT code, on the host's r²SCAN lattice, with the supercell fixed and all atoms free. Forms were relaxed from many starts and joined by climbing-image elastic bands, in r²SCAN at 420 eV, in 128 sites with 2×2×2 k-points. In all it took 9 relaxations and 8 bands in r²SCAN. r²SCAN's barrier is from single points on the deciding structures, at 520 eV with 4×4×4 k-points. It has no spin polarisation. There is no zero-point, thermal, spin–orbit or added dispersion term.", "known_errors": "r²SCAN missed 10 measured activation energies of solutes in Cu and Al by 0.23 eV on average (at worst 0.56 too low). No other host was checked. The search can miss a lower form or path. A second one, with other random starts and twice the effort, moved 3 of 97 barriers by over 0.1 eV. VASP, on the same structures, came within 0.02 eV of 18 r²SCAN barriers of closed-shell defects in hosts with a gap, on average, and 0.11 at worst.", "migration_barrier_eV": {"r2SCAN": 4.6}, "r2SCAN_barrier_is_for_travel": "in all three dimensions", "highest_hop_in_which_the_guest_moves": {"top_over_the_lowest_form_eV": {"r2SCAN": 4.6}, "top_over_its_own_lower_end_in_r2SCAN_as_relaxed_eV": 4.67}, "directions": {"about": "These are r²SCAN's as relaxed, and those by extent count from form A. Directions and planes are in the conventional cell, and stand for their equivalents, which together may span more dimensions than one path does. All but the lowest had a lighter search, and so are upper bounds.", "r2SCAN_barriers_by_extent_of_travel_eV": {"in all three dimensions": 4.67}}, "path": {"about": "Structures and energies here are r²SCAN's as relaxed, before the final single points, and energies count from form A. A letter stands for all of a form's copies by symmetry, and a hop may be taken either way. Up to five of the lowest forms are listed, with those on the path. Other atoms than those named may lie well off their sites.", "forms": {"A": {"r2SCAN_energy_eV": 0.0, "is": "Nb on a site of Ti, with a site of Ti empty 3.0 Å from its own. Nearest to the guest are 6 N at 2.10 to 2.19 Å."}, "B": {"r2SCAN_energy_eV": 0.17, "is": "Nb on a site of Ti, with a site of Ti empty 4.2 Å from its own. Nearest to the guest are 6 N at 2.14 to 2.17 Å."}}, "hops": [{"hop": 1, "between": ["A", "B"], "largest_moves": "Ti by 2.8 Å", "r2SCAN_energies_along_it_eV": [0.0, 0.84, 3.28, 4.04, 3.6, 2.13, 0.69, 0.17]}, {"hop": 2, "between": ["A", "A"], "largest_moves": "Nb by 2.9 Å", "r2SCAN_energies_along_it_eV": [0.0, 0.88, 3.62, 4.67, 3.99, 2.19, 0.56, 0.0], "is_the_highest": true}], "a_sequence_of_hops_that_repeats": [1, 1, 2], "at_the_highest_saddle": "Nearest to the guest are 2 N at 1.92 Å and 2 N at 2.19 Å."}, "r2SCAN_as_relaxed_by_sites_in_the_supercell_eV": {"128": 4.67}, "structures": {"about": "The cells are the host's r²SCAN ones. The atoms are those within 4.5 Å of the guest, in Å from it, as r²SCAN relaxed them. The saddle needn't lie beside the lowest form.", "space_group": "Fm-3m (225)", "conventional_cell_ang": [[4.233, 0.0, 0.0], [0.0, 4.233, 0.0], [0.0, 0.0, 4.233]], "supercell_ang": [[0.0, 8.465, 8.465], [8.465, 0.0, 8.465], [8.465, 8.465, 0.0]], "lowest_form": ["Nb 0.00 0.00 0.00", "N 2.10 -0.11 0.00", "N -0.11 2.10 0.00", "N -0.05 -0.05 2.16", "N -0.05 -0.05 -2.16", "N -0.04 -2.19 0.00", "N -2.19 -0.04 0.00", "Ti 0.00 2.07 -2.07", "Ti 2.07 0.01 -2.07", "Ti 2.07 0.01 2.08", "Ti 0.00 2.07 2.08", "Ti 2.07 -2.22 0.00", "Ti -0.04 -2.18 -2.12", "Ti -2.22 2.08 0.00", "Ti -2.18 -0.04 -2.12", "Ti -0.04 -2.18 2.13", "Ti -2.18 -0.04 2.13", "Ti -2.17 -2.17 0.00", "N 2.06 2.07 -2.18", "N 2.07 2.07 2.18", "N 2.07 -2.16 -2.11", "N 2.07 -2.16 2.11", "N -2.16 2.07 -2.11", "N -2.16 2.07 2.11", "N -2.17 -2.17 -2.11", "N -2.17 -2.17 2.11", "Ti 4.13 0.00 0.00", "Ti 0.00 4.13 0.00", "Ti -0.05 -0.05 -4.24", "Ti -0.05 -0.05 4.24", "Ti -0.05 -4.28 0.00", "Ti -4.28 -0.05 0.00"], "highest_saddle": ["Nb 0.00 0.00 0.00", "N -1.33 1.33 -0.37", "N 1.33 -1.33 -0.37", "N -0.99 -0.99 1.68", "N 0.99 0.99 1.68", "Ti -1.18 1.18 1.90", "Ti 1.18 -1.18 1.90", "N 1.04 1.04 -2.40", "N -1.04 -1.04 -2.40", "Ti 1.07 -1.06 -2.47", "Ti -1.06 1.07 -2.47", "N -3.25 -1.04 -0.33", "N -1.04 -3.25 -0.33", "N 1.05 3.25 -0.33", "N 3.25 1.05 -0.33", "Ti -3.26 1.04 -0.34", "Ti 1.04 -3.27 -0.34", "Ti -1.04 3.27 -0.34", "Ti 3.27 -1.04 -0.34", "Ti -3.16 -1.05 1.72", "Ti 1.06 3.16 1.72", "Ti -1.05 -3.16 1.72", "Ti 3.16 1.06 1.72", "N -3.22 1.08 1.80", "N 1.08 -3.22 1.80", "N -1.08 3.22 1.80", "N 3.22 -1.08 1.80", "Ti -3.12 -1.05 -2.38", "Ti -1.05 -3.12 -2.38", "Ti 1.05 3.12 -2.38", "Ti 3.12 1.05 -2.38", "Ti -1.05 -1.05 3.86", "Ti 1.05 1.05 3.87", "N -1.07 3.20 -2.46", "N 3.20 -1.07 -2.46", "N -3.20 1.07 -2.46", "N 1.07 -3.20 -2.46", "N -1.07 1.07 3.93", "N 1.07 -1.07 3.93", "Ti 3.13 3.13 -0.33", "Ti -3.13 -3.13 -0.33"]}, "warnings_in_any_run_including_those_set_aside": {"cutoff_below_recommended": "The cutoff of 420 eV is below the recommended 500 eV.", "neb_electronic_states": "The barrier may be based on energies from two different electronic states.", "changed_orbitals": "An atom's p, d or f electrons moved to other orbitals or atoms between two SCF runs."}, "run_times": ["a stretch of the search, which is many r²SCAN relaxations and elastic bands, in our DFT code, 2 runs (127 atoms): 946 to 5,499 s each on 16 vCPUs (AMD EPYC).", "r²SCAN single point, at the higher cutoff and on the finer mesh, in our DFT code, 3 runs (127 atoms): 386 to 437 s each on 16 vCPUs (AMD EPYC)."]}